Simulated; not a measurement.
{"formula": "V2AlC", "space_group": "P6_3/mmc", "property": "barrier to an atom's migration", "of": {"atom": "Al", "mechanism": "interstitial", "path": "the easiest"}, "method": {"name": "r²SCAN in a supercell, on paths from nudged elastic bands in the learned potential PET-MAD", "program": "The DFT code, with UPET 0.3.1 and ASE 3.30 for the paths"}, "notes": ["The barrier is the least energy, above the lowest form of one isolated interstitial, at which the hops that were found join into an endless path. The energy to make the interstitial, its binding to other defects, and zero-point motion are left out.", "The supercell has 72 atoms and repeats every 8.7 Å, with the crystal's lattice held. The interstitial is neutral, since the crystal is a metal.", "The potential's own values and the hops' lengths come from structures that the learned potential PET-MAD relaxed and DFT didn't. The potential was trained on r²SCAN.", "Within one search, any second potential only recalculates the energies, with no atom moved, and its figures aren't given here.", "The search follows a limited number of forms and hops, and can miss a lower path.", "Fixed settings of the search for hops, unless a run says otherwise: BFGS relaxes the defect's forms to 0.015 eV/Å or for 150 steps, whichever comes first. A band starts with 5 to 9 images between its ends, and has springs of 1 eV/Å² and the improved tangent. FIRE moves it to 0.3 eV/Å or for 25 steps, and then, with its top image climbing and looser limits for the others, to 0.04 eV/Å or for 80 steps. A band that passes a resting place is split there. A top image that hasn't settled is then moved on its own, by BFGS. A hop is given up if its ends relax to other places, if over 0.12 eV/Å is left on its top image, or if an atom jumps over 2.2 Å between images. In a larger cell BFGS relaxes each form and saddle to 0.01 eV/Å or for 110 steps, with a saddle kept from moving along its band. Any band still running 120 minutes into the search is stopped, and so is any relaxation at 180 minutes.", "Fixed settings of DFT's correction of a hop: it takes up to 10 quasi-Newton steps, which start from the potential's force constants and move no atom over 0.2 Å. They end once the next is predicted to change the energy by under 0.02 eV, or 0.06 after the last that is allowed, and that change is added. A saddle whose first forces reach 0.15 eV/Å (rms) is also tested by a step off it, if any step is left."], "caution": "Some of these results are doubtful; see the notes after them.", "structure": {"cell": {"a": 2.885, "c": 13.117}, "sites": [["V", "4f", "1/3", "2/3", 0.5856], ["Al", "2c", "1/3", "2/3", 0.25], ["C", "2a", 0, 0, 0]], "relaxed_in": "r²SCAN", "starting_structure": "a calculated one from the Materials Project"}, "values": {"barrier_eV": 0.26, "path_crosses_the_crystal": "in the ab plane", "hops_calculated_in_DFT": [{"between": "two like interstitial sites", "atoms_move_by_Å": [1.67, 1.66], "saddle_above_the_lowest_form_eV": 0.26}], "neighbours_of_the_atom_that_moves_farthest": {"at_the_limiting_saddle": "6 V at 2.61 to 2.93 Å, 2 C at 3.31 Å, 3 Al at 2.23 to 2.40 Å and 1 more Al at 2.92 Å", "nearest_other_atom_there": "Al at 3.62 Å", "nearest_V_there_had_they_not_moved": "2.57 to 3.01 Å"}, "by_the_learned_potential_alone": {"barrier_without_size_correction_eV": null, "energies_along_the_limiting_hop_without_size_correction_eV": [0.01, 0.03, 0.14, 0.27, 0.09, 0.01, 0.01], "limiting_hop_bows_by_Å": 0.0}}, "ground_state": {"method": "r²SCAN", "program": "dft", "energy_above_hull_meV_per_atom": 0, "magnetic_order": "none"}, "notes_on_the_results": {"notes": ["As the potential relaxes it in this supercell, without DFT, the interstitial is at (0.00, 0.00, 0.25), with 6 V at 2.67 Å, 2 C at 3.26 Å and 3 Al at 2.22 Å.", "The barrier isn't corrected for the strain between the defect and its periodic copies, which is often worth 0.1 eV. The potential's correction, from a cell of 288 atoms (15.7 Å), wasn't applied, since its energies, on structures that it relaxed and DFT didn't, shift there against each other by up to 0.17 eV, which is more than strain would explain, so the cell's size may matter more than usual.", "On the potential's interstitial and saddle, r²SCAN found forces of 0.09 eV/Å (rms). Relaxing them in r²SCAN moved atoms by up to 0.20 Å. That took 1 step for the interstitial and 1 step for the saddle.", "No barrier is given for all three directions, since the search in the learned potential found no path in all three directions among the hops of up to 6.2 Å that it screened. Longer hops, and paths by way of any but the lowest few resting places, weren't tried.", "The potential's own barrier has no value, since the top of a hop that may decide the barrier changes from 0.27 to 0.09 eV between supercells of 72 and 288 atoms. Taken as they stand, its energies give 0.27 eV in this supercell."]}, "run_times": {"this_property": ["The learned potential PET-MAD, relaxations and nudged elastic bands for an interstitial's hops (73 atoms, at least 1 path, minima and saddles relaxed again with 289 atoms): 67 s on 16 vCPUs (Intel Xeon).", "The learned potential PET-MAD, finite-difference Hessian to precondition DFT's steps, 2 runs (73 atoms): 55 to 57 s each on 4 vCPUs (Intel Xeon).", "r²SCAN single point, 4 runs (73 atoms, 100 k-points): 49 s to 2.6 min each on 16 vCPUs, summing to 8.1 min.", "Together these used 2.6 vCPU-hours."]}}